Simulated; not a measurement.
{"formula": "Ca4Al2(CO3)(OH)12·5H2O", "space_group": "P1", "property": "refractive index and optical absorption", "method": {"name": "r²SCAN+rVV10 by independent particles, moved to HSE06's gap, without excitons, local fields, phonons or spin–orbit coupling", "program": "dft", "known_error": "In our tests on 54 crystals with direct gaps over 1.2 eV, it missed the refractive index measured below the gap by 3% on average, while Abbe numbers were about a quarter too high, and absorption near the edge was often only half the measured."}, "notes": ["Local fields would lower the index and the absorption most for light polarised perpendicular to its layers. In our tests on four layered semiconductors, that index less the one within the layers was 0.2 to 0.6 too high, so a large birefringence may be half the real one, and a small one many times too small or of the wrong sign.", "The onsets share the error of HSE06's gap. In our tests on 19 crystals other than halides to which it gave over 6 eV, HSE06 missed the measured gap, mostly an edge of absorption, by 0.65 eV on average, and was usually too narrow.", "The remaining notes are on the crystal's structure and ground state.", "The gap in r²SCAN+rVV10 is typically 20 to 30% too narrow, by our tests."], "structure": {"cell": {"a": 5.716, "b": 8.35, "c": 9.65, "alpha": 65.93, "beta": 82.24, "gamma": 81.07}, "sites": [["Ca", "1a", 0, 0, 0], ["Ca", "1a", 0.0386, 0.239, 0.611], ["Ca", "1a", 0.5039, 0.5049, 0.4966], ["Ca", "1a", 0.5454, 0.7385, 0.1036], ["Al", "1a", 0.0262, 0.6182, 0.3017], ["Al", "1a", 0.5173, 0.1233, 0.8056], ["H", "1a", -0.0051, 0.5984, 0.8359], ["H", "1a", 0.0025, 0.6216, 0.5596], ["H", "1a", 0.0545, 0.6339, 0.0329], ["H", "1a", 0.0825, 0.2534, 0.121], ["H", "1a", 0.1911, 0.3427, 0.8411], ["H", "1a", 0.2098, 0.878, 0.2984], ["H", "1a", 0.2428, 0.1244, 0.3372], ["H", "1a", 0.2581, 0.6175, 0.7777], ["H", "1a", 0.312, 0.8334, 0.5721], ["H", "1a", 0.3459, 0.3963, 0.2669], ["H", "1a", 0.361, 0.8599, 0.8031], ["H", "1a", 0.4692, 0.4863, 0.9784], ["H", "1a", 0.5092, 0.1275, 0.2949], ["H", "1a", 0.5431, 0.1322, 0.5371], ["H", "1a", 0.4864, 0.1034, 0.0769], ["H", "1a", 0.5804, 0.7617, 0.6176], ["H", "1a", 0.6811, 0.3903, 0.8], ["H", "1a", 0.7212, 0.4089, 0.0355], ["H", "1a", 0.7095, 0.8374, 0.3437], ["H", "1a", 0.8377, 0.9098, 0.7586], ["H", "1a", 0.849, 0.3566, 0.308], ["H", "1a", 0.8803, 0.147, 0.2315], ["C", "1a", 0.9028, 0.945, 0.5038], ["O", "1a", 0.0891, 0.5498, 0.508], ["O", "1a", 0.1004, 0.006, 0.4983], ["O", "1a", 0.1538, 0.5522, 0.8683], ["O", "1a", 0.1774, 0.8315, 0.2277], ["O", "1a", 0.2075, 0.2311, 0.83], ["O", "1a", 0.3368, 0.5085, 0.2762], ["O", "1a", 0.3587, 0.1808, 0.2499], ["O", "1a", 0.3689, 0.9094, 0.8763], ["O", "1a", 0.4209, 0.7248, 0.6188], ["O", "1a", 0.4538, 0.1919, 0.5977], ["O", "1a", 0.5838, 0.053, 0.0117], ["O", "1a", 0.6257, 0.5186, 0.9755], ["O", "1a", 0.6662, 0.3372, 0.7303], ["O", "1a", 0.7158, 0.733, 0.3225], ["O", "1a", 0.7636, 0.0273, 0.3957], ["O", "1a", 0.8265, 0.0106, 0.7854], ["O", "1a", 0.8462, 0.8053, 0.6168], ["O", "1a", 0.8751, 0.4059, 0.378], ["O", "1a", 0.9253, 0.2227, 0.1223], ["O", "1a", 0.9588, 0.687, 0.0968]], "relaxed_in": "r²SCAN+rVV10", "starting_structure": "a measured one from the Crystallography Open Database"}, "values": {"refractive_index_at_long_wavelengths": 1.56, "electronic_permittivity": 2.44, "refractive_index_at_589_nm": 1.57, "refractive_index_at_589_nm_by_polarisation": {"at 37° from b": 1.56, "at 46° from c": 1.58, "at 20° from a": 1.58}, "birefringence_at_long_wavelengths": 0.021, "birefringence_at_589_nm": 0.023, "abbe_number": 75, "onset_of_direct_absorption_at_1_per_μm_eV": 6.79, "onset_above_band_gap_eV": 0.3, "onset_of_direct_absorption_at_10_per_μm_eV": 8.32, "direct_absorption_at_589_nm_per_μm": 0, "efficiency_of_an_ideal_solar_cell_0.5_μm_thick_by_direct_absorption_percent": 0.0}, "ground_state": {"method": "r²SCAN+rVV10", "program": "dft", "energy_above_hull_meV_per_atom": 0, "magnetic_order": "none"}, "notes_on_the_results": {"notes": ["Every transition is moved up by 1.33 eV, which makes the least direct gap 6.52 eV, as in HSE06. The band gap in HSE06 is 6.50 eV, and without phonons nothing is absorbed between the two.", "The transition across r²SCAN+rVV10's least direct gap, at Γ, is forbidden or nearly so: its Kane energy 2|p|²/m is under 0.01 eV. The first transition at that point whose mean Kane energy is 1 eV or more lies 0.24 eV higher.", "Some polarisation reaches 1 per μm at 6.75 eV, and at 7.31 eV all of them do, a spread of 0.56 eV. The first polarisation lies at 50° from c and the last at 29° from b, 90° apart.", "Up to 14 eV, the mean ε₂, smoothed, has peaks of 1.5 at 8.9 eV and 2.3 at 11.6 eV."]}, "run_times": {"this_property": ["HSE06 single point with band energies (49 atoms, 18 k-points, bands at 6 k-points): 67 s on 16 vCPUs (AMD EPYC).", "r²SCAN+rVV10 single point with independent-particle optics, 2 runs (49 atoms, 45 k-points): 37 s (1 k-point for the optics, 96 empty bands) and 13 min (128 empty bands) on 16 vCPUs (AMD EPYC).", "Together these used 4.0 vCPU-hours."]}}